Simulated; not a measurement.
{"formula": "BaScPd2Ga2", "space_group": "P-3m1", "property": "electric field gradients and quadrupole couplings", "method": {"name": "r²SCAN", "program": "our DFT code", "known_error": "In our tests on 74 crystals, 83 quadrupole couplings of various elements lay typically 10% from the measured ones, and within 25% four times in five, though small ones can be far off."}, "notes": ["The gradients are for atoms at rest. Vzz is the tensor's principal value of largest size. A coupling is the size of eQVzz/h, for the isotope's tabulated quadrupole moment Q (Stone, IAEA, INDC(NDS)-0833, 2021).", "The gradient at Pd is what is left of large parts that cancel. In our repeats of gradients over 0.3 × 10²¹ V/m² that passed our other checks, our DFT code's and VASP's sizes differed by over a quarter at 3 of 36 sites of Pd and 12 of 55 of Pt."], "caution": "Some of these results are doubtful; see the notes after them.", "values": {"sites": {"Ba": {"Vzz_1e21_V_per_m2": -13.3, "asymmetry": 0.0, "isotope": "137Ba", "quadrupole_coupling_size_MHz": 76.1, "highest_NQR_line_MHz": 38.0}, "Sc": {"Vzz_1e21_V_per_m2": 1.68, "asymmetry": 0.0, "isotope": "45Sc", "quadrupole_coupling_size_MHz": 8.91, "highest_NQR_line_MHz": 1.91}, "Pd": {"Vzz_1e21_V_per_m2": 8.99, "asymmetry": 0.0, "isotope": "105Pd", "quadrupole_coupling_size_MHz": 144, "highest_NQR_line_MHz": 43.1}, "Ga": {"Vzz_1e21_V_per_m2": 9.8, "asymmetry": 0.0, "Vzz_axis": "along c (towards a neighbouring Pd)", "isotope": "69Ga", "quadrupole_coupling_size_MHz": 40.5, "highest_NQR_line_MHz": 20.3}}}, "structure": {"cell": {"a": 4.471, "c": 7.681}, "sites": [["Ba", "1a", 0, 0, 0], ["Sc", "1b", 0, 0, 0.5], ["Pd", "2d", "1/3", "2/3", 0.3257], ["Ga", "2d", "1/3", "2/3", 0.6796]], "relaxed_in": "r²SCAN", "starting_structure": "a calculated one from the Alexandria database"}, "ground_state": {"method": "r²SCAN", "program": "our DFT code", "energy_above_hull_meV_per_atom": 5, "magnetic_order": "none"}, "notes_on_the_results": {"notes": ["By Löwdin's projections, Ga's p orbital along the axis of Vzz holds 0.67 electrons, and the two across it 0.88 each on average. These counts move charge from anions to cations, so they compare only between sites with like neighbours, and to about 0.03 electron. In our tests such counts followed large changes of a gradient, but not always those of about 10%.", "At Ba, Sc and Pd, a coarser mesh of k-points may change the gradient by up to a quarter, or by 0.04 × 10²¹ V/m² where it is small."]}, "run_times": {"this_property": ["Our DFT code, r²SCAN single point with electric field gradients (6 atoms, 3,564 k-points): 16 s on 16 vCPUs (AMD EPYC).", "Our DFT code, r²SCAN single point with electric field gradients (6 atoms, 1,764 k-points): 21 s on 4 vCPUs (AMD EPYC).", "Our DFT code, r²SCAN single point (6 atoms, 847 k-points): 20 s on 4 vCPUs (AMD EPYC).", "Together these used 7.0 vCPU-minutes."]}}